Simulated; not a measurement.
{"material": "amorphous SiO₂/largely crystalline HfO₂ with an oxide layer of 50% Al and 50% Dy, at 3.6×10¹⁴ cations/cm²", "family": "thinner and thicker dipole layers between amorphous silica and largely crystalline hafnia", "design": {"dopant": "Al", "codopant": "Dy", "share": 50, "cations": 4}, "added_cations_1e14_per_cm2": {"Al": 1.81, "Dy": 1.81}, "method": "Learned potentials made this structure. NEP89 quenched the two films, and PET-MAD relaxed them, and then, with every mass set to 25 u, melted the middle of the stack at 5000 K, held it at 3200 K for 4.5 ps, cooled it to 1400 K in 9 ps and then to 100 K, and relaxed it. r²SCAN in our DFT code at 500 eV (PAW, Γ point, dipole correction) then relaxed it for up to 12 steps, towards 0.12 eV/Å. Atoms tagged 0 stayed where the potentials put them, and those tagged 2 moved as one body. The undoped stacks' and crystalline oxides' values were calculated beforehand in our DFT code, with the same PAW files. A threshold shift is the vacuum step of a blank, which is the same stack with a layer of HfO₂, less this stack's. The learned potential is poor for open 4f shells, so it melted Y in place of Dy, and only the DFT relaxation tells the two apart. There Dy is trivalent, with its 4f electrons held in the core, so their levels are left out of the gap. The blank's layer has as many cations as this one. What HSE06 adds to the blank is taken from a blank with eight. No cell was tested for whether bonds still join the silica to the hafnia.", "check_against_measurements": "At this dose the method failed its check. With La, Al and Y, mean shifts from the blank were 0.165 V off, where predicting no shift gives 0.166, though the three came out in the measured order. From the stack with no layer, which wasn't the check's zero, they were 0.05 V off. The measured values were interpolated or scaled from other doses, and the other elements and quantities are unchecked at this one. Measured with Al alone, in other stacks: +40 mV for each 10¹⁴/cm² (Suarez-Segovia et al., IEEE Electron Device Letters), and +0.12 V for 0.56 nm of its oxide (Zheng et al., IEEE Transactions on Electron Devices, 2022). Measured with Dy alone, in other stacks: about −0.25 V from a 1 nm cap, of which an unknown share reached the interface (Van Elshocht et al., Journal of Vacuum Science and Technology B 27, 209, 2009).", "limits": "There is no silicon channel, gate metal or fixed charge, and the layer was put at the interface by hand. The potentials have no explicit long-range electrostatics. PET-MAD's energies favour large dipoles more than r²SCAN's do, so it probably exaggerates differences between layers. The slab's free faces can set its gap. The melt's height is fixed by an assumed volume for each oxide, which the added thickness mostly repeats.", "note": "This is one small glass. Its step scatters from glass to glass by 0.6 to 1.2 V, depending on the layer, so only the mean of many is a prediction. A state's shares are as our DFT code divides it among the atoms, and another division would give other shares.", "caution": "Some of these results are doubtful; see the notes after them.", "zero_of_the_shifts": "The blank only adds HfO₂ to HfO₂, which should shift nothing, yet its vacuum step lies 0.21 ± 0.05 V from that of the stack with no layer, for an unknown cause. So the zero of these shifts is unsure by about that much, and those from the blank were mostly more negative than the measured ones. This layer's mean shift is negative from the blank and positive from the stack with no layer, so the calculation doesn't show which way it moves a threshold.", "threshold_shift_of_all_cells_V": {"mean": -0.112, "standard_error": 0.088, "cells": 124, "mean_from_the_stack_with_no_layer": 0.103}, "r2SCAN": {"vacuum_step_hafnia_less_silica_eV": -2.025, "slab_gap_eV": 4.192, "highest_filled_state_shares": {"O": 0.94, "Si": 0.0, "Hf": 0.02, "Dy": 0.0, "Al": 0.04}, "lowest_empty_state_shares": {"O": 0.39, "Si": 0.0, "Hf": 0.61, "Dy": 0.0, "Al": 0.0}, "threshold_shift_V": 0.159, "largest_force_left_eV_per_angstrom": 0.077, "dopants": {"Al": {"effective_coordination_number": 3.76, "oxygen_bond_angstrom": 1.775, "share_of_its_oxygens_on_Si": 0.14, "share_of_its_oxygens_on_Hf": 0.71}, "Dy": {"effective_coordination_number": 5.11, "oxygen_bond_angstrom": 2.277, "share_of_its_oxygens_on_Si": 0.09, "share_of_its_oxygens_on_Hf": 1.0}}, "Si_O_Si_bridges": 44, "oxygens_on_one_Si": 8, "O_O_bonds": 0}, "structure_from_the_learned_potentials": {"cell_angstrom": [10.5, 10.5, 28.0], "elements": "O Si O O Si Si O O O O O Si O Si O Si O O Si O O O O Si Si O Si O Si O Si O O O Si Si O O Si O O O Si O Si O Si Si Si O O O Si Si O O O Si O O O O O O O Si O O O O O O O O O Hf Hf O O O O O O O O Hf O O O O O O O Hf O O O O O O Hf Hf O O O O Hf O Hf Hf O O O Hf Hf O O O O Hf O O O Hf O Hf O O O Hf Hf Hf O Hf O Hf O Hf Hf Hf Hf O O Hf O Dy Dy Al O O O O O Al", "tags": "1000001100100110001011011011110010101011100100010011000011100010000010102122111222221221122212122111122111111221111212211121222222222211112211111111111111", "positions_angstrom": [[8.309, 9.441, 9.789], [5.124, 1.172, 6.417], [5.323, 3.706, 8.755], [8.865, 1.651, 6.12], [7.66, 2.62, 6.639], [10.136, 1.412, 7.09], [7.454, 3.434, 12.936], [4.128, 0.417, 10.558], [8.237, 4.099, 6.386], [4.528, 6.225, 8.761], [10.02, 9.42, 11.767], [8.641, 9.618, 8.247], [7.549, 8.554, 5.395], [3.194, 2.263, 13.956], [2.928, 2.72, 12.374], [0.167, 6.698, 8.781], [8.772, 8.165, 7.545], [3.753, 8.69, 9.222], [3.044, 10.099, 9.654], [9.89, 0.076, 7.968], [1.155, 3.247, 10.325], [5.527, 1.174, 12.87], [0.75, 8.021, 7.985], [9.762, 7.861, 11.617], [0.581, 0.085, 11.514], [2.434, 0.303, 8.281], [7.24, 8.668, 10.737], [8.136, 7.727, 11.696], [2.295, 3.825, 11.308], [3.386, 4.381, 10.239], [5.025, 7.752, 8.805], [9.002, 6.321, 5.576], [6.265, 1.766, 10.45], [10.246, 2.674, 8.118], [8.851, 3.64, 12.137], [6.013, 2.256, 8.952], [10.014, 2.97, 13.051], [3.163, 4.462, 7.357], [10.291, 2.565, 9.809], [1.587, 4.995, 12.215], [6.36, 9.765, 11.493], [3.552, 1.296, 6.037], [1.809, 5.321, 7.055], [0.814, 0.672, 13.021], [9.44, 5.14, 6.605], [1.423, 5.681, 8.608], [2.34, 0.419, 6.671], [0.251, 5.604, 12.901], [8.935, 7.883, 5.936], [7.305, 10.165, 7.522], [1.843, 9.918, 10.726], [9.312, 5.201, 12.227], [4.047, 4.688, 8.749], [1.264, 8.144, 6.436], [5.156, 1.198, 8.055], [0.493, 4.634, 6.335], [6.228, 7.777, 9.868], [5.52, 0.64, 11.358], [8.996, 3.238, 10.562], [9.471, 5.82, 8.082], [0.996, 1.225, 6.265], [10.416, 8.448, 5.532], [0.17, 7.21, 12.783], [2.024, 6.709, 6.189], [6.22, 2.295, 5.927], [6.49, 9.203, 6.474], [7.465, 2.416, 8.243], [5.609, 8.139, 7.329], [10.277, 7.169, 10.241], [2.268, 9.375, 6.148], [10.381, 1.084, 10.444], [5.518, 10.246, 5.739], [4.425, 5.04, 22.555], [1.845, 2.853, 14.764], [6.91, 10.289, 20.787], [8.384, 3.289, 22.174], [1.441, 4.633, 15.93], [5.567, 8.574, 18.878], [2.056, 9.111, 16.217], [1.66, 3.286, 20.788], [4.427, 8.538, 22.552], [6.907, 3.29, 20.792], [9.632, 3.298, 20.587], [4.428, 1.539, 22.552], [6.913, 3.603, 15.94], [5.795, 5.04, 21.082], [4.385, 10.291, 20.595], [0.471, 6.457, 16.882], [9.997, 0.354, 16.362], [1.66, 6.786, 20.791], [1.985, 1.534, 22.602], [9.68, 1.541, 22.54], [7.769, 9.859, 17.672], [0.546, 5.036, 21.074], [8.46, 1.338, 14.342], [7.239, 8.54, 22.603], [1.984, 5.034, 22.604], [0.515, 1.486, 18.932], [2.758, 7.262, 18.237], [5.78, 1.682, 18.879], [8.116, 10.404, 15.682], [0.549, 8.535, 21.071], [4.381, 6.791, 20.596], [5.183, 6.397, 16.766], [8.491, 4.645, 17.942], [4.765, 3.591, 17.256], [10.149, 3.272, 18.245], [5.048, 9.127, 16.183], [6.546, 7.614, 15.8], [0.55, 1.535, 21.071], [7.24, 1.538, 22.602], [4.588, 3.088, 14.398], [7.666, 8.814, 14.715], [9.565, 0.135, 18.362], [6.53, 2.177, 14.227], [1.985, 8.537, 22.602], [1.743, 3.566, 17.614], [6.909, 6.789, 20.792], [1.662, 10.286, 20.785], [0.022, 1.768, 14.478], [0.217, 5.08, 19.047], [8.141, 6.951, 16.858], [9.678, 5.041, 22.548], [9.551, 6.564, 18.353], [9.68, 8.537, 22.543], [8.386, 6.787, 22.175], [4.38, 3.294, 20.597], [9.632, 6.79, 20.586], [7.238, 5.039, 22.605], [3.13, 3.285, 22.181], [8.386, 10.287, 22.172], [5.797, 1.538, 21.08], [9.635, 10.29, 20.586], [3.132, 10.285, 22.178], [0.053, 8.527, 18.536], [6.725, 3.412, 18.077], [3.785, 0.581, 17.408], [4.576, 6.864, 18.558], [3.132, 6.785, 22.181], [5.798, 8.539, 21.08], [5.659, 10.379, 17.784], [10.079, 3.358, 16.144], [5.838, 5.063, 19.019], [5.004, 4.751, 15.599], [6.401, 0.926, 15.987], [8.555, 5.042, 15.535], [3.406, 2.467, 18.484], [3.427, 10.101, 15.909], [8.504, 1.965, 18.274], [3.318, 0.764, 14.558], [6.55, 5.952, 14.719], [3.137, 5.302, 15.326], [0.113, 5.296, 14.484], [1.454, 7.967, 17.327]]}, "structure_after_r2SCAN": {"cell_angstrom": [10.5, 10.5, 28.0], "elements": "O Si O O Si Si O O O O O Si O Si O Si O O Si O O O O Si Si O Si O Si O Si O O O Si Si O O Si O O O Si O Si O Si Si Si O O O Si Si O O O Si O O O O O O O Si O O O O O O O O O Hf Hf O O O O O O O O Hf O O O O O O O Hf O O O O O O Hf Hf O O O O Hf O Hf Hf O O O Hf Hf O O O O Hf O O O Hf O Hf O O O Hf Hf Hf O Hf O Hf O Hf Hf Hf Hf O O Hf O Dy Dy Al O O O O O Al", "tags": "1000001100100110001011011011110010101011100100010011000011100010000010102122111222221221122212122111122111111221111212211121222222222211112211111111111111", "positions_angstrom": [[8.286, 9.462, 9.788], [5.124, 1.172, 6.417], [5.323, 3.706, 8.755], [8.865, 1.651, 6.12], [7.66, 2.62, 6.639], [10.136, 1.412, 7.09], [7.496, 3.641, 12.866], [4.094, 0.436, 10.536], [8.237, 4.099, 6.386], [4.528, 6.225, 8.761], [9.974, 9.511, 11.742], [8.641, 9.618, 8.247], [7.549, 8.554, 5.395], [3.176, 2.334, 13.778], [2.873, 2.741, 12.214], [0.167, 6.698, 8.781], [8.772, 8.165, 7.545], [3.753, 8.69, 9.222], [3.029, 10.087, 9.639], [9.89, 0.076, 7.968], [1.069, 3.393, 10.272], [5.52, 1.208, 12.796], [0.75, 8.021, 7.985], [9.75, 7.95, 11.573], [0.593, 0.12, 11.47], [2.434, 0.303, 8.281], [7.222, 8.669, 10.722], [8.135, 7.757, 11.692], [2.255, 3.891, 11.224], [3.385, 4.4, 10.206], [5.025, 7.752, 8.805], [9.002, 6.321, 5.576], [6.284, 1.731, 10.428], [10.246, 2.674, 8.118], [8.872, 3.743, 12.009], [6.013, 2.256, 8.952], [10.041, 3.058, 12.889], [3.163, 4.462, 7.357], [10.264, 2.605, 9.775], [1.655, 5.115, 12.127], [6.296, 9.733, 11.474], [3.552, 1.296, 6.037], [1.809, 5.321, 7.055], [0.852, 0.733, 12.95], [9.44, 5.14, 6.605], [1.423, 5.681, 8.608], [2.34, 0.419, 6.671], [0.284, 5.706, 12.737], [8.935, 7.883, 5.936], [7.305, 10.165, 7.522], [1.824, 9.884, 10.701], [9.385, 5.289, 12.004], [4.047, 4.688, 8.749], [1.264, 8.144, 6.436], [5.156, 1.198, 8.055], [0.493, 4.634, 6.335], [6.237, 7.756, 9.855], [5.497, 0.623, 11.312], [8.926, 3.242, 10.467], [9.471, 5.82, 8.082], [0.996, 1.225, 6.265], [10.416, 8.448, 5.532], [0.202, 7.313, 12.71], [2.024, 6.709, 6.189], [6.22, 2.295, 5.927], [6.49, 9.203, 6.474], [7.465, 2.416, 8.243], [5.609, 8.139, 7.329], [10.262, 7.238, 10.209], [2.268, 9.375, 6.148], [10.435, 1.137, 10.401], [5.518, 10.246, 5.739], [4.401, 5.178, 22.211], [1.861, 2.945, 14.612], [6.885, 10.426, 20.443], [8.36, 3.427, 21.83], [1.437, 4.767, 15.696], [5.569, 8.687, 18.558], [2.03, 9.213, 15.92], [1.635, 3.423, 20.444], [4.403, 8.675, 22.208], [6.882, 3.428, 20.448], [9.608, 3.435, 20.243], [4.403, 1.676, 22.208], [6.857, 3.716, 15.691], [5.77, 5.178, 20.738], [4.361, 10.429, 20.251], [0.445, 6.595, 16.58], [9.999, 0.461, 16.059], [1.636, 6.923, 20.447], [1.961, 1.671, 22.258], [9.655, 1.679, 22.196], [7.785, 9.938, 17.369], [0.522, 5.174, 20.73], [8.444, 1.44, 14.093], [7.215, 8.678, 22.259], [1.96, 5.171, 22.26], [0.502, 1.605, 18.606], [2.743, 7.339, 17.894], [5.752, 1.802, 18.56], [8.123, 10.473, 15.375], [0.525, 8.673, 20.727], [4.357, 6.929, 20.252], [5.182, 6.531, 16.434], [8.452, 4.768, 17.614], [4.703, 3.732, 16.979], [10.113, 3.392, 17.957], [5.044, 9.239, 15.88], [6.525, 7.702, 15.414], [0.526, 1.673, 20.726], [7.216, 1.676, 22.258], [4.561, 3.186, 14.167], [7.636, 8.932, 14.365], [9.548, 0.248, 18.058], [6.536, 2.295, 14.051], [1.961, 8.675, 22.258], [1.715, 3.696, 17.365], [6.884, 6.926, 20.448], [1.638, 10.424, 20.441], [0.024, 1.866, 14.345], [0.172, 5.222, 18.712], [8.119, 7.034, 16.463], [9.654, 5.179, 22.204], [9.509, 6.687, 18.006], [9.656, 8.675, 22.199], [8.361, 6.925, 21.831], [4.356, 3.432, 20.253], [9.608, 6.928, 20.242], [7.214, 5.176, 22.261], [3.106, 3.422, 21.837], [8.362, 10.425, 21.828], [5.773, 1.676, 20.736], [9.611, 10.427, 20.242], [3.108, 10.423, 21.834], [0.056, 8.649, 18.239], [6.692, 3.538, 17.784], [3.779, 0.666, 17.123], [4.568, 6.988, 18.221], [3.107, 6.923, 21.837], [5.774, 8.677, 20.736], [5.666, 10.491, 17.478], [10.05, 3.443, 15.892], [5.824, 5.211, 18.686], [4.948, 4.878, 15.3], [6.432, 1.026, 15.753], [8.494, 5.11, 15.207], [3.374, 2.558, 18.18], [3.421, 10.171, 15.64], [8.476, 2.068, 17.984], [3.322, 0.835, 14.324], [6.495, 6.031, 14.371], [3.098, 5.451, 15.028], [0.074, 5.348, 14.293], [1.431, 8.078, 17.028]]}, "notes_on_the_results": {"known_limit": "Where our DFT code holds a lanthanide's 4f shell in the core, it uses pslibrary's PAW files with an added f projector. That projector was set by agreement with VASP, so a repeat in VASP isn't wholly independent. "}, "run_times": ["melt and quench of 2 cells with the learned potential PET-MAD, 64 runs (154 atoms): 1,965 to 4,939 s each on 4 vCPUs (AMD EPYC, Intel Xeon).", "r²SCAN relaxation in our DFT code, 126 runs (154 atoms): 100 to 594 s each on 16 vCPUs (AMD EPYC, Intel Xeon).", "HSE06 single point in our DFT code, 4 runs (154 atoms): 413 to 609 s each on 16 vCPUs (AMD EPYC)."]}